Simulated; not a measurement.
{"formula": "Ba2Sr3InGa5", "space_group": "P-6m2", "property": "plasma frequency and Fermi velocity", "method": {"name": "r²SCAN", "program": "The DFT code and BoltzTraP2 26.3.1", "known_error": "In our tests on 28 metals, its plasma frequencies missed the measured ones by 13% in the median and were mostly too high, most of all in the magnets Fe and FeSn, at 1.7 and 2.6 times the measured."}, "notes": ["BoltzTraP2 interpolated the bands from 864 irreducible k-points. The sums over the Fermi surface are at 300 K, without spin–orbit coupling. The plasma frequency is Drude's, unscreened. All electrons are taken to have one mean free path λ, which isn't calculated. Correlations that make electrons heavier are left out."], "structure": {"cell": {"a": 5.891, "c": 10.755}, "sites": [["Ba", "2g", 0, 0, 0.2015], ["Sr", "1c", "1/3", "2/3", 0], ["Sr", "2i", "2/3", "1/3", 0.333], ["In", "1e", "2/3", "1/3", 0], ["Ga", "2h", "1/3", "2/3", 0.3195], ["Ga", "3k", 0.1549, 0.8451, 0.5]], "relaxed_in": "r²SCAN", "starting_structure": "a calculated one from the Open Quantum Materials Database"}, "values": {"plasma_frequency_eV": 2.4, "rms_fermi_velocity_1e5_m_per_s": 2.93, "resistivity_times_mean_free_path_1e-16_ohm_m2": 29.2, "lowest_plasma_frequency_eV": 2.36, "highest_plasma_frequency_eV": 2.48, "resistivity_times_mean_free_path_along_best_axis_1e-16_ohm_m2": 26.9, "resistivity_times_mean_free_path_along_worst_axis_1e-16_ohm_m2": 30.5}, "ground_state": {"method": "r²SCAN", "program": "dft", "energy_above_hull_meV_per_atom": 38, "magnetic_order": "none"}, "notes_on_the_results": {"notes": ["The plasma frequency is 2.36 eV in the ab plane and 2.48 along c, with a root mean square of 2.40. On their own k-mesh, these sums have 0.76 states per eV and atom at the Fermi level.", "The resistivity times λ is 30.5 × 10⁻¹⁶ Ω m² in the ab plane and 26.9 along c, with a harmonic mean of 29.2."]}, "run_times": {"this_property": ["r²SCAN single point with band energies (11 atoms, 196 k-points, bands at 30 k-points): 43 s on 4 vCPUs (AMD EPYC).", "r²SCAN single point with band energies, 8 runs (11 atoms, 196 k-points): from 15 s (bands at 150 k-points) to 73 s (bands at 864 k-points) on 16 vCPUs (AMD EPYC), summing to 4.2 min.", "BoltzTraP2, band interpolation and Boltzmann transport, 5 runs (11 atoms, 6 bands): from 3 s (30 irreducible k-points) to 11 s (864 irreducible k-points) on 4 vCPUs (AMD EPYC), summing to 25 s.", "Together these used 72 vCPU-minutes."]}}